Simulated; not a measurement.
{"formula": "LaMgPt", "space_group": "P2_1/m", "property": "Bader charges", "method": {"name": "r²SCAN, with Bader's analysis of the density", "program": "our DFT code", "known_error": "In our tests on over 100 crystals, our DFT code's and VASP's mean charges of an element differed by 0.01 e in the median, and by about 0.3 e at most, in perchlorates, where our DFT code's match a calculation with all the electrons."}, "notes": ["Sites are numbered by element in the order of the structure's list, and are given only where an element's atoms differ by 0.05 e or more.", "A Bader charge is not an oxidation state: in a salt it's usually smaller, and in an alloy it also counts how the atoms share the space.", "Our own script averages the atoms' charges, and gives any maximum of the density on a bond between two like atoms of a non-metal or metalloid to those atoms.", "Electrons between the atoms, as in an electride, count as an atom's unless the density has a maximum there.", "The values leave out spin–orbit coupling."], "structure": {"cell": {"a": 7.62, "b": 4.229, "c": 13.086, "beta": 90.21}, "sites": [["La", "2e", 0.0396, 0.25, 0.3747], ["La", "2e", 0.1628, 0.25, 0.0826], ["La", "2e", 0.5461, 0.25, 0.2868], ["Mg", "2e", 0.1322, 0.25, 0.8008], ["Mg", "2e", 0.4963, 0.25, 0.9176], ["Mg", "2e", 0.6326, 0.25, 0.5395], ["Pt", "2e", 0.2562, 0.25, 0.5797], ["Pt", "2e", 0.7426, 0.25, 0.085], ["Pt", "2e", 0.7538, 0.25, 0.7519]], "relaxed_in": "r²SCAN", "starting_structure": "a calculated one from the Alexandria database"}, "values": {"mean_charges_e": {"La": 1.38, "Mg": 1.4, "Pt": -2.78}, "charges_of_unlike_sites_e": {"Pt1": -2.73, "Pt2": -3.08, "Pt3": -2.52}, "mean_basin_volumes_Å3": {"La": 23.3, "Mg": 7.7, "Pt": 39.2}}, "ground_state": {"method": "r²SCAN", "program": "our DFT code", "energy_above_hull_meV_per_atom": 0, "magnetic_order": "none"}, "run_times": {"this_property": ["Our DFT code, r²SCAN single point with Bader charges (18 atoms, 210 k-points): 65 s on 16 vCPUs (Intel Xeon)."]}}